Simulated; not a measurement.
{"formula": "IrBr2Cl", "space_group": "C2/m", "property": "effective masses", "method": {"name": "r²SCAN+rVV10 without spin–orbit coupling or phonons, as the bare bands' conductivity masses, averaged over each edge's carriers at 300 K", "program": "The DFT code and BoltzTraP2 26.3.1", "known_error": "We have no test on the edges of a gap that may lie between d levels, whose masses depend strongly on the functional."}, "notes": ["The layers lie in the ab plane.", "A carrier's mass is the harmonic mean over directions.", "The distance to the next band is the least at one k-point, among the states within 0.1 eV of the edge.", "Spin–orbit coupling on its heavy atoms can change the masses markedly.", "Coordinates of k are in the reciprocal axes of the conventional cell.", "The remaining notes are on the crystal's structure and ground state.", "In our tests on compounds of Rh, Ir, Pd, Pt or Au with oxygen or a halogen, the gap in r²SCAN+rVV10 was typically 30 to 50% narrower than HSE06's, which may itself be too wide."], "structure": {"cell": {"a": 6.313, "b": 10.705, "c": 6.25, "beta": 108.6}, "sites": [["Ir", "4g", 0, 0.1641, 0], ["Br", "8j", 0.2462, 0.3269, 0.2336], ["Cl", "4i", 0.2123, 0, 0.2215]], "relaxed_in": "r²SCAN+rVV10", "starting_structure": "a calculated one from the Open Quantum Materials Database"}, "values": {"electron_mass_mₑ": 1.6, "electron_masses_by_direction_mₑ": {"at 3° from [101]": 0.89, "along b": 2.3, "at 2° from [10−1]": 3.5}, "electron_mass_within_layers_mₑ": 2.0, "electron_density_of_states_mass_mₑ": 2.7, "effective_density_of_conduction_states_at_300_K_per_cm3": 1.1e+20, "conduction_bottom_at": "near k = (0.13, 1, 0.35)", "distance_to_the_next_conduction_band_eV": 0.1, "hole_mass_mₑ": 2.7, "hole_masses_by_direction_mₑ": {"at 14° from the normal to the bc plane": 1.9, "along b": 2.7, "at 14° from c": 5.7}, "hole_mass_within_layers_mₑ": 2.5, "hole_density_of_states_mass_mₑ": 4.8, "effective_density_of_valence_states_at_300_K_per_cm3": 2.6e+20, "valence_top_at": "zone-boundary point k = (0.5, 0.5, 0)", "distance_to_the_next_valence_band_eV": 0.09}, "ground_state": {"method": "r²SCAN+rVV10", "program": "dft", "energy_above_hull_meV_per_atom": 6, "magnetic_order": "none"}, "run_times": {"this_property": ["r²SCAN+rVV10 single point with band energies, 5 runs (8 atoms, 60 k-points): from 4 s (bands at 84 k-points) to 10 s (bands at 281 k-points) on 16 vCPUs, summing to 39 s.", "r²SCAN+rVV10 single point with band energies (8 atoms, 60 k-points, bands at 1 k-point): 8 s on 4 vCPUs (AMD EPYC).", "BoltzTraP2, band interpolation and Boltzmann transport (8 atoms, 8 bands, 593 irreducible k-points): 8 s on 4 vCPUs (Intel Xeon).", "Together these used 11 vCPU-minutes."]}}